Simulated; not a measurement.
{"formula": "PtSi2", "space_group": "Pnnm", "property": "optical response and colour of a metal", "method": {"name": "r²SCAN", "program": "dft", "known_error": "In our tests on 21 metals, its reflectance near 633 nm missed the measured one by 4 percentage points in the median, but by 19 to 28 in copper, TiN and AuAl₂, and in an earlier test by 38 in VN."}, "notes": ["The spectrum is that of independent particles, without local fields or spin–orbit coupling. The free electrons' damping isn't calculated, but taken as 0.1 eV. The transitions between bands are smeared by 0.1 eV, and their lifetimes, which would smooth peaks and dips, are left out.", "A reflectance is a flat surface's at normal incidence, and the colour is that of its mirror reflection in daylight. They and ε are means over polarisations. The film is free-standing and has that mean ε, and the sunlight is AM1.5G. The sphere is far smaller than the wavelength, and a value for a range is a mean over photon energy. The dip is the lowest clear local minimum from 390 to 750 nm, and its place is only rough.", "The lowest plasmon is taken as the first energy at which ε₁ rises through zero with an ε₂ under 2, or under 5 if that zero is sharp. The strongest peak of energy loss can lie far higher. Over 8 eV ε₁ often grazes zero, so the plasmon can be many eV wide, and another zero could have counted. Its energy hasn't been tested against measurement."], "structure": {"cell": {"a": 5.621, "b": 6.05, "c": 2.821}, "sites": [["Pt", "2a", 0, 0, 0], ["Si", "4g", 0.1629, 0.3773, 0]], "relaxed_in": "r²SCAN", "starting_structure": "a calculated one from the Alexandria database"}, "values": {"unscreened_plasma_energy_of_free_electrons_eV": 4.05, "least_unscreened_plasma_energy_over_polarisations_eV": 3.37, "polarisation_of_plasmon_and_onset": "along b", "lowest_plasmon_eV": 19.26, "interband_onset_eV": null, "reflectance_percent": {"450 nm": 46, "550 nm": 40, "633 nm": 36, "650 nm": 34}, "permittivity_at_633_nm": {"ε1": 14, "ε2": 6.7}, "dip_in_reflectance": {"wavelength_nm": 730, "reflectance_percent": 30}, "interband_ε2": {"0.5 eV": 27, "0.75 eV": 23, "1 eV": 17, "1.25 eV": 11, "1.5 eV": 6.8, "2 eV": 7.1, "3 eV": 20, "5 eV": 13}, "colour_CIELAB": {"L*": 69, "a*": 0, "b*": -7, "C*": 7}, "sunlight_absorbed_by_an_opaque_piece_percent": 55, "daylight_through_a_10_nm_film_percent": 34, "width_of_hyperbolic_range_eV": 0.0, "absorption_of_a_small_sphere_in_water_um2_per_um3": {"400 to 700 nm": 5.9, "700 to 1350 nm": 8.2}, "mean_interband_ε2_from_800_to_2500_nm": 16}, "ground_state": {"method": "r²SCAN", "program": "dft", "energy_above_hull_meV_per_atom": 42, "magnetic_order": "none"}, "notes_on_the_results": {"notes": ["The free electrons' plasma energy is 4.05 eV (3.5 along a, 5.1 along b and 3.4 along c). The plasmon is given for light polarised along b, where the crystal conducts best. That polarisation's ε₁ first rises through zero at 1.59 eV, but with an ε₂ of 5.9 that is too damped to count as a plasmon. The lowest zero that is sharp, or has little loss, is the plasmon at 19.26 eV.", "Up to 8 eV, the mean ε₂ of the transitions between bands has a local peak of 25 at 3.4 eV. For light polarised along b, the ε₂ of the transitions between bands is already over 1 at 0.3 eV, the lowest energy that is looked at, so no onset is given. A clear window, in which it stays under 1 just above the plasmon, is looked for only where the plasmon lies under 5 eV.", "At 633 nm, depending on the polarisation, it reflects 40% along a, 32% along b and 36% along c, a contrast of 7 points by the unrounded values.", "Between 0.5 and 5 eV, a small sphere of it in water absorbs with its most prominent peak at 1.51 eV, where its cross-section for each volume is 12 μm² per μm³ and ε is −2.5 + 6.9i for the polarisation that absorbs most. By 5 eV that cross-section has risen further, to 44. The sphere's plasmon needs ε₁ near −3.5 and a small ε₂.", "From 3.60 eV to 4.68 eV, ε₁ is negative for one polarisation and positive for another, and that is the widest of several such stretches. But to count as hyperbolic it has to be larger in size than ε₂ in both, and no such range is 0.05 eV wide. Within that stretch it comes nearest at 3.95 eV, where ε is 5.1 + 20i along a, −6.5 + 22i along b and 5.3 + 19i along c.", "The remaining notes are on the crystal's structure and ground state.", "Another structure of this formula, one built by analogy with a form of NiSi₂, in space group Fm-3m, lies 11 meV per atom below the crystal."]}, "run_times": {"this_property": ["r²SCAN single point with independent-particle optics (6 atoms, 648 k-points, 40 empty bands): 14 min on 4 vCPUs (Intel Xeon)."]}}